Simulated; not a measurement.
{"formula": "(NH4)2HgCl4·H2O", "space_group": "Pbam", "property": "orbital make-up of the electronic states", "method": {"name": "r²SCAN+rVV10, with Löwdin's projections of the states", "program": "our DFT code", "known_error": "In our tests on 61 crystals, our DFT code and VASP agreed within 0.05 eV on a centre and 1 point on a share nine times in ten, but another choice of orbitals often changes a share by 10 to 60% of itself, and typically moves a centre by 0.1 eV, or by 0.3 for an early metal's d and 0.7 for a metal's p."}, "notes": ["Our DFT code projects the states on free atoms' orbitals, made orthogonal by Löwdin's method, and our own script averages over energy, so counts and shares are approximate.", "A shell's centre is the mean energy of the middle 80% of its filled states, over all its element's atoms, and its marks are the means around their 10% and 90% points. Its count includes its share of the bonds, so a formally empty shell has one too.", "What a shell has below the lowest energy that is counted, as in the 2s bands of N, O and F, is left out, so its count can be short.", "Energies are from the valence-band top, and states are counted down to −12 eV, or −17 for Hg 5d. A shell may have gaps between its marks, so its centre is a mean and needn't be a level. Weight in a distant band can pull a mark far out, and the centre too.", "The shares of the highest filled and the lowest empty state are means over any states that are degenerate with them. Those within 0.3 eV can differ, since a flatter band nearby can outweigh that state.", "These states are calculated without spin–orbit coupling, which would split Hg 5d.", "The remaining notes are on the crystal's structure and ground state.", "In a crystal of molecules, the gap in r²SCAN+rVV10 was typically 35 to 45% narrower than by G₀W₀ in our tests."], "caution": "Some of these results are doubtful; see the notes after them.", "structure": {"cell": {"a": 8.449, "b": 11.803, "c": 8.788}, "sites": [["N", "4g", 0.0762, 0.3493, 0], ["N", "4h", 0.1025, 0.2983, 0.5], ["H", "4g", -0.0093, 0.7226, 0], ["H", "4g", 0.1928, 0.3272, 0], ["H", "4h", 0.1652, 0.3731, 0.5], ["H", "4h", 0.1785, 0.2299, 0.5], ["H", "8i", 0.0322, 0.2914, 0.4053], ["H", "8i", 0.0877, 0.5208, 0.3112], ["H", "8i", 0.0512, 0.3971, 0.0955], ["Hg", "4e", 0, 0, 0.2207], ["O", "4f", 0, 0.5, 0.2442], ["Cl", "4g", 0.2052, 0.0765, 0], ["Cl", "4h", 0.252, 0.5534, 0.5], ["Cl", "8i", 0.123, 0.8156, 0.246]], "relaxed_in": "r²SCAN+rVV10", "starting_structure": "a measured one from the Crystallography Open Database"}, "values": {"filled_shells": {"N 2p": {"electrons_per_atom": 4.2, "centre_eV": -7.47, "lower_mark_eV": -7.8, "upper_mark_eV": -6.1}, "H 1s": {"electrons_per_atom": 0.4, "centre_eV": -7.48, "lower_mark_eV": -7.8, "upper_mark_eV": -6.0}, "Hg 5d": {"electrons_per_atom": 9.9, "centre_eV": -5.14, "lower_mark_eV": -5.8, "upper_mark_eV": -3.5}, "O 2p": {"electrons_per_atom": 5.0, "centre_eV": -4.24, "lower_mark_eV": -7.6, "upper_mark_eV": -1.7}, "Cl 3p": {"electrons_per_atom": 5.6, "centre_eV": -1.34, "lower_mark_eV": -3.3, "upper_mark_eV": -0.4}}, "shares_within_0.3_eV_of_the_valence_band_top_percent": {"Cl 3p": 84, "Hg 5d": 12, "O 2p": 1, "the rest": 2}, "shares_within_0.3_eV_of_the_conduction_band_bottom_percent": {"Cl 3p": 31, "H 1s": 6, "Hg 5d": 2, "the rest": 61}, "shares_of_the_highest_filled_state_percent": {"Cl 3p": 85, "Hg 5d": 12, "O 2p": 1, "the rest": 2}, "shares_of_the_lowest_empty_state_percent": {"Cl 3p": 28, "H 1s": 8, "Hg 5d": 2, "the rest": 62}}, "ground_state": {"method": "r²SCAN+rVV10", "program": "our DFT code", "energy_above_hull_meV_per_atom": 0, "magnetic_order": "none"}, "notes_on_the_results": {"notes": ["The rest of the states lies in shells that aren't named, such as most elements' outer s, or in no orbital, as between the atoms. At the conduction-band bottom it is so large that the named shells are a poor description. Most metals' empty p shells aren't projected on, so their neighbours' counts and shares take in part of that weight.", "The remaining notes are on the crystal's structure and ground state.", "Its volume ends 6% smaller than in the measured structure from which it began. The calculation leaves out thermal and zero-point expansion."]}, "run_times": {"this_property": ["Our DFT code, r²SCAN+rVV10 single point with density of states (72 atoms, 3×3×3 k-mesh, 245-point k-mesh for the density of states): 3.0 min on 16 vCPUs (AMD EPYC)."]}}